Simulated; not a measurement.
{"material": "amorphous As₃₀Sb₁₅Ga₅Se₅₀", "family": "selector and phase-change alloys", "design": {"base": "Se", "second": "Ga", "second_percent": 5, "third": "Sb", "third_percent": 15, "fourth": "As", "fourth_percent": 30}, "nominal_atomic_percent": {"As": 30.0, "Ga": 5.0, "Sb": 15.0, "Se": 50.0}, "method": "One cell of this glass, which learned potentials quenched from the melt and DFT then relaxed. One cell's values scatter about the glass's. The melts were cooled under a load, which was chosen to bring six trial glasses near their measured densities. So fast a quench leaves more disorder than a real glass has, and the composition may really crystallise or unmix. VASP then calculated the cells in r²SCAN+rVV10 at one k-point, without spin. A cell counts as relaxed if no force is over 0.15 eV/Å. A learned potential proposes how the ions follow a strain or a field, and directions in which it slides are pinned. That can leave one cell's modulus a fifth too high. The moduli are Voigt's averages, an upper bound. Neighbours are counted within 0.4 Å of the sum of their covalent radii but not across four-membered rings, and their means are over the atoms. The mean bond length averages each kind of bond's median. The formation energy is from the elements' crystals and molecules, whose runs had their own cutoff and k-meshes, with no correction. The electrons' responses are plain r²SCAN's. The spectrum is of independent electrons on a finer mesh, with the empty bands raised by HSE06's shift. Tauc's line is fitted where α is 100,000 to 400,000 per cm. The index is at 1550 nm, from that spectrum alone. The index leaves out the defects' absorption, below the Tauc gap or under 0.25 eV in r²SCAN. A nearly gapless cell's index can be a fifth from the others'.", "check_against_measurements": {"summary": "Against measurements on chalcogenide films and glasses, this method's mean error, and its root-mean-square error in a change, were: density 3% low and 4% (32 cases, and 1 with no value); Young's modulus 14% low and 20% (32 cases); index 7% high and 11% (18 cases); dielectric constant κ 4% high and 24% (8 cases, and 2 with no value); Tauc gap 22% low and 29% (27 cases). Over amorphous materials of all sorts, they were 1% high and 2% for 50 bond lengths, and 1% high and 13% for 53 coordination numbers. Between like materials the Tauc gap did no better than predicting no change. There were too few cases to judge dielectric constant κ. No formation energy or thermal conductivity was compared.", "properties": {"density": {"bar": "met", "least_change_taken_as_resolved": "10%"}, "Young's modulus": {"bar": "missed, with an error in a change of 20%, against a bar of 13% and 44% for predicting no change", "least_change_taken_as_resolved": "22%"}, "refractive index": {"bar": "missed, with an error in a change of 11%, against a bar of 3.5% and 22% for predicting no change", "least_change_taken_as_resolved": "13%"}, "mean bond length": {"bar": "missed, with an error in a change of 2.7% among films, against a bar of 2% and 22% for predicting no change", "least_change_taken_as_resolved": "4%"}, "mean coordination number": {"bar": "missed, with an error in a change of 13% (15% among films), against a bar of 10% and 69% for predicting no change", "least_change_taken_as_resolved": "17%"}}, "failed": {"Tauc gap, between like materials": "an error in a change of 29%, against a bar of 9% and 24% for predicting no change"}}, "atoms_in_the_cell": {"As": 30, "Ga": 5, "Sb": 15, "Se": 50}, "density_g_per_cm3": 4.766, "youngs_modulus_gpa": 16.711, "mean_coordination": 2.64, "mean_bond_length_angstrom": 2.505, "formation_energy_ev_per_atom": -0.146, "bulk_modulus_gpa": 15.667, "shear_modulus_gpa": 6.319, "failures": [], "structure_from_the_learned_potential": {"cubic_cell_side_angstrom": 14.211, "positions_angstrom": {"As": [[11.914, 3.35, 2.276], [7.187, 5.885, 13.12], [4.513, 9.921, 7.826], [1.651, 6.142, 12.173], [4.453, 9.304, 5.414], [5.03, 7.014, 13.041], [9.464, 4.62, 10.877], [4.143, 3.734, 13.37], [4.517, 0.233, 10.18], [6.31, 10.173, 12.299], [1.492, 7.936, 10.447], [12.222, 10.443, 2.596], [10.188, 1.766, 13.261], [3.923, 5.699, 0.621], [6.929, 12.632, 12.126], [9.308, 4.161, 6.602], [11.473, 0.071, 0.292], [7.497, 12.743, 9.735], [12.261, 6.275, 0.566], [0.198, 14.192, 10.704], [0.02, 4.886, 7.24], [7.704, 6.309, 10.723], [11.566, 3.314, 6.193], [5.352, 13.102, 8.221], [6.743, 0.793, 7.382], [3.925, 5.391, 11.504], [5.386, 1.502, 2.534], [6.552, 3.49, 13.169], [10.711, 2.123, 4.147], [13.245, 10.621, 10.017]], "Ga": [[7.508, 11.423, 5.694], [13.455, 0.765, 7.049], [2.805, 1.781, 7.452], [1.21, 2.858, 4.197], [1.826, 12.441, 7.935]], "Sb": [[9.207, 8.114, 0.288], [0.763, 12.736, 4.052], [8.568, 12.097, 1.183], [1.652, 10.368, 13.532], [1.353, 7.529, 2.347], [3.124, 1.462, 1.043], [10.698, 7.372, 8.055], [9.764, 11.794, 8.512], [10.963, 11.937, 4.466], [4.513, 11.847, 1.576], [7.037, 3.403, 1.589], [6.817, 6.913, 7.439], [12.729, 8.107, 4.878], [13.8, 3.185, 12.861], [3.581, 5.401, 5.623]], "Se": [[0.383, 4.643, 10.808], [3.089, 9.099, 1.239], [10.696, 6.773, 2.262], [8.375, 9.073, 11.968], [1.187, 1.12, 12.57], [13.304, 7.391, 7.406], [8.605, 3.273, 4.456], [13.695, 12.708, 7.597], [5.523, 5.39, 2.362], [8.854, 10.587, 3.85], [5.782, 4.625, 6.769], [11.877, 2.071, 11.521], [4.686, 7.718, 8.757], [0.891, 9.087, 4.406], [7.914, 0.875, 9.539], [3.368, 12.341, 13.514], [4.219, 2.388, 9.258], [3.398, 2.777, 5.267], [8.082, 10.036, 7.598], [2.104, 10.099, 7.665], [13.587, 12.228, 11.871], [1.668, 3.426, 1.934], [6.385, 10.104, 0.491], [9.778, 6.405, 5.781], [6.096, 13.971, 0.985], [7.424, 4.059, 9.771], [11.147, 5.072, 9.205], [2.966, 9.518, 11.465], [13.86, 0.984, 4.599], [9.175, 12.635, 12.832], [0.627, 2.284, 8.22], [11.852, 10.126, 6.22], [5.269, 11.478, 4.836], [8.243, 13.706, 6.0], [10.027, 14.095, 2.172], [2.249, 5.573, 7.853], [10.879, 10.247, 10.314], [10.324, 3.677, 0.486], [10.789, 10.53, 0.625], [3.258, 13.804, 6.58], [10.972, 7.14, 12.91], [13.745, 8.233, 0.648], [13.552, 8.61, 11.306], [2.406, 13.086, 10.247], [0.202, 4.96, 4.83], [13.841, 12.079, 1.803], [2.861, 13.901, 3.094], [13.092, 1.498, 1.283], [6.436, 8.006, 5.105], [11.214, 1.376, 7.536]]}}, "structure_relaxed_by_dft": {"cubic_cell_side_angstrom": 14.288, "positions_angstrom": {"As": [[11.993, 3.452, 2.207], [7.261, 5.829, 13.247], [4.536, 9.93, 7.933], [1.621, 6.153, 12.278], [4.464, 9.337, 5.514], [5.129, 7.036, 13.185], [9.574, 4.672, 10.925], [4.125, 3.753, 13.466], [4.577, 0.301, 10.207], [6.367, 10.212, 12.452], [1.499, 7.943, 10.527], [12.273, 10.458, 2.637], [10.24, 1.818, 13.28], [4.001, 5.703, 0.673], [7.05, 12.677, 12.222], [9.479, 4.369, 6.549], [11.531, 0.11, 0.231], [7.482, 12.659, 9.814], [12.406, 6.334, 0.484], [0.222, 14.273, 10.773], [0.045, 4.88, 7.282], [7.767, 6.335, 10.836], [11.659, 3.332, 6.06], [5.165, 13.209, 8.176], [6.672, 0.739, 7.386], [3.946, 5.484, 11.641], [5.366, 1.395, 2.532], [6.53, 3.426, 13.206], [10.609, 2.317, 4.03], [13.304, 10.681, 10.041]], "Ga": [[7.536, 11.478, 5.751], [13.47, 0.77, 7.028], [2.789, 1.88, 7.486], [1.217, 2.878, 4.213], [1.794, 12.498, 8.067]], "Sb": [[9.32, 8.17, 0.378], [0.643, 12.824, 4.043], [8.672, 12.19, 1.161], [1.737, 10.351, 13.654], [1.258, 7.593, 2.343], [3.095, 1.408, 1.076], [10.884, 7.445, 8.226], [9.797, 11.899, 8.6], [10.996, 11.965, 4.473], [4.615, 11.876, 1.562], [7.034, 3.254, 1.533], [6.857, 6.894, 7.514], [12.804, 8.133, 4.96], [13.915, 3.173, 12.936], [3.634, 5.429, 5.646]], "Se": [[0.605, 4.498, 10.866], [3.109, 9.1, 1.304], [10.86, 6.692, 2.234], [8.43, 9.101, 12.119], [1.135, 1.008, 12.747], [13.441, 7.502, 7.475], [8.706, 3.787, 4.299], [13.754, 12.806, 7.678], [5.656, 5.323, 2.358], [8.853, 10.663, 3.869], [5.799, 4.626, 6.837], [11.95, 2.126, 11.576], [4.689, 7.68, 8.779], [0.871, 9.157, 4.4], [7.69, 0.774, 9.626], [3.438, 12.34, 13.59], [4.124, 2.453, 9.365], [3.423, 2.789, 5.274], [8.188, 10.091, 7.626], [2.118, 10.159, 7.742], [13.654, 12.296, 11.88], [1.693, 3.424, 1.942], [6.402, 10.091, 0.573], [9.948, 6.658, 5.892], [6.156, 14.035, 0.917], [7.522, 4.092, 9.843], [11.231, 5.038, 9.192], [3.035, 9.44, 11.593], [13.897, 1.041, 4.587], [9.315, 12.721, 12.9], [0.557, 2.348, 8.167], [11.893, 10.208, 6.237], [5.281, 11.522, 4.922], [8.233, 13.792, 6.033], [10.112, 14.181, 2.145], [2.278, 5.562, 7.885], [10.923, 10.33, 10.372], [10.403, 3.765, 0.402], [10.856, 10.558, 0.651], [3.235, 13.908, 6.688], [11.026, 7.259, 12.983], [13.789, 8.37, 0.599], [13.645, 8.681, 11.38], [2.427, 13.178, 10.354], [0.299, 5.024, 4.866], [13.817, 12.145, 1.799], [2.791, 13.904, 3.107], [13.145, 1.558, 1.239], [6.448, 8.026, 5.188], [11.211, 1.397, 7.405]]}}, "run_times": ["melt and quench on a learned NEP in LAMMPS, and an anneal on PET-MAD-S 1.6, 6 runs (100 atoms): 1,167 to 1,212 s each on 4 vCPUs (AMD EPYC).", "r²SCAN+rVV10 relaxation in VASP, 6 runs (100 atoms): 460 to 1,207 s each on 16 vCPUs (AMD EPYC, Intel Xeon).", "r²SCAN response to a field in VASP, with no result, 2 runs: 85 to 99 s each on 16 vCPUs (AMD EPYC, Intel Xeon).", "r²SCAN+rVV10 elastic constants in VASP, 6 runs (100 atoms): 571 to 1,431 s each on 16 vCPUs (AMD EPYC, Intel Xeon).", "HSE06 levels in VASP, 4 runs (100 atoms): 156 to 250 s each on 16 vCPUs (AMD EPYC, Intel Xeon).", "r²SCAN optical spectrum in VASP, 4 runs (100 atoms): 407 to 875 s each on 16 vCPUs (AMD EPYC, Intel Xeon).", "r²SCAN response to a field in VASP, 2 runs (100 atoms): 2,975 to 4,201 s each on 16 vCPUs (AMD EPYC).", "r²SCAN+rVV10 force constants in VASP (100 atoms): 684 s on 16 vCPUs (AMD EPYC)."]}